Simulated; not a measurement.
{"series": "A free film of antipolar orthorhombic (Pbca) ZrO2 with (001) faces, 6 layers of cations thick, at its crystal's own lattice, bare, doped with 1 × (a dopant's neutral group) in the cell", "what_changes": "the dopant", "about": "These values are gathered from the members' own records, and the series may have further members that aren't given here. A pair of members is compared in the methods that have both. The methods disagree on it if two put it in opposite orders, each by more than any stated margin, and it's otherwise too close to tell if one is within that margin. Signs are counted likewise. A percentage is null where the mean size is within the margin. Agreement between methods doesn't show that they're right.", "quantities": [{"quantity": "the segregation energy from the middle to the top layer, in eV for each atom of the first-named dopant", "methods_and_checks": ["Single points, in VASP unless another code is named, on r²SCAN+rVV10 structures that the learned potential PET-MAD searched, at 0 K with static nuclei. One-shot HSE06 is HSE06's energy and levels on r²SCAN+rVV10's orbitals, without self-consistency. Each member is in the lowest form that was found to keep its phase and its dopants' depth, and their sites in those needn't be alike. r²SCAN+rVV10's segregation energies, against 4 estimated from annealed surfaces (Y in ZrO2 and Al2O3, Ca in MgO and Mg in Al2O3): 143% off on average (our mark is 50%), and 3 are too large in size; 4 of 4 have the right sign. This missed our marks. Their trends across dopants, and the solution energies, are unchecked. A search with twice the effort, from another seed, found a lower form, by over 0.05 eV a cell, in 3 of 35 of the dopants' depths that keep their phase. The largest gain was 1.05 eV a cell, or 70% of their mean solution energy."], "members": [{"member": "2 N for O and 1 O vacancy", "note": "Its record lists doubts. With the dopants in the second layer, the O vacancy has ended at or partly at the top face, so the values there include its own segregation. With the dopants in the middle, the bonds of a face's layer change by 0.33 Å, though the film passes our mark, so the values that count from it include that rearrangement. Both faces are grooved, as each outer plane has only half of its cations, in ridges. The layers here are equal groups of cations in order of height, so the top one is the ridge and half of the plane under it, and the second has the rest of that plane and half of the next. The middle has that one's other half, so a dopant there can lie as near a face as one in the second layer. Depths count from halfway up the ridge.", "r²SCAN+rVV10": -1.002, "r²SCAN": -0.952, "PBEsol": -0.886, "LDA": -0.943, "one-shot HSE06": -0.931}, {"member": "1 Sr for Zr and 1 O vacancy", "note": "Its record lists doubts. With the dopants in the second layer, the O vacancy has ended at or partly at the top face, so the values there include its own segregation. Both faces are grooved, as each outer plane has only half of its cations, in ridges. The layers here are equal groups of cations in order of height, so the top one is the ridge and half of the plane under it, and the second has the rest of that plane and half of the next. The middle has that one's other half, so a dopant there can lie as near a face as one in the second layer. Depths count from halfway up the ridge.", "r²SCAN+rVV10": -1.872, "r²SCAN": -1.788, "PBEsol": -1.595, "LDA": -1.614, "one-shot HSE06": -1.748}, {"member": "1 Al for Zr and 1 interstitial H", "note": "Its record lists doubts. With the dopants in the second layer, the H has ended at the top face, so the values there include its own segregation. Both faces are grooved, as each outer plane has only half of its cations, in ridges. The layers here are equal groups of cations in order of height, so the top one is the ridge and half of the plane under it, and the second has the rest of that plane and half of the next. The middle has that one's other half, so a dopant there can lie as near a face as one in the second layer. Depths count from halfway up the ridge.", "r²SCAN+rVV10": -1.941, "r²SCAN": -1.831, "PBEsol": -1.625, "LDA": -1.804, "one-shot HSE06": -1.793}, {"member": "1 La for Zr and 1 interstitial H", "note": "Its record lists doubts. With the dopants in the second layer, the H has ended at the top face, so the values there include its own segregation. Both faces are grooved, as each outer plane has only half of its cations, in ridges. The layers here are equal groups of cations in order of height, so the top one is the ridge and half of the plane under it, and the second has the rest of that plane and half of the next. The middle has that one's other half, so a dopant there can lie as near a face as one in the second layer. Depths count from halfway up the ridge.", "r²SCAN+rVV10": -2.279, "r²SCAN": -2.284, "PBEsol": -1.927, "LDA": -1.834, "one-shot HSE06": -2.2}, {"member": "2 Al for Zr and 1 O vacancy", "note": "Its record lists doubts. With the dopants in the second layer, the O vacancy has ended at or partly at the top face, so the values there include its own segregation. Both faces are grooved, as each outer plane has only half of its cations, in ridges. The layers here are equal groups of cations in order of height, so the top one is the ridge and half of the plane under it, and the second has the rest of that plane and half of the next. The middle has that one's other half, so a dopant there can lie as near a face as one in the second layer. Depths count from halfway up the ridge.", "r²SCAN+rVV10": -1.323, "r²SCAN": -1.194, "PBEsol": -1.113, "LDA": -1.347, "one-shot HSE06": -1.179}, {"member": "2 Gd for Zr and 1 O vacancy", "note": "Its record lists doubts. With the dopants in the middle, a lower form only narrowly fails our mark for keeping the phase, so no value here counts from there. With the dopants in the second layer, a film of the same atoms with flat faces lies 0.24 eV a cell lower in r²SCAN+rVV10, so the values there hold only while the faces stay grooved. With the dopants in the second layer, the O vacancy has ended at or partly at the top face, so the values there include its own segregation. Both faces are grooved, as each outer plane has only half of its cations, in ridges. The layers here are equal groups of cations in order of height, so the top one is the ridge and half of the plane under it, and the second has the rest of that plane and half of the next. The middle has that one's other half, so a dopant there can lie as near a face as one in the second layer. Depths count from halfway up the ridge."}, {"member": "2 La for Zr and 1 O vacancy", "note": "Its record lists doubts. With the dopants in the top layer, a film of the same atoms with flat faces lies 0.39 eV a cell lower in r²SCAN+rVV10, so the values there hold only while the faces stay grooved. With the dopants in the second layer, a film of the same atoms with flat faces lies 0.69 eV a cell lower in r²SCAN+rVV10, so the values there hold only while the faces stay grooved. Both faces are grooved, as each outer plane has only half of its cations, in ridges. The layers here are equal groups of cations in order of height, so the top one is the ridge and half of the plane under it, and the second has the rest of that plane and half of the next. The middle has that one's other half, so a dopant there can lie as near a face as one in the second layer. Depths count from halfway up the ridge.", "r²SCAN+rVV10": -0.99, "r²SCAN": -0.925, "PBEsol": -0.83, "LDA": -0.92, "one-shot HSE06": -0.865}, {"member": "2 Y for Zr and 1 O vacancy", "note": "Its record lists doubts. With the dopants in the second layer, the O vacancy has ended at or partly at the top face, so the values there include its own segregation. With the dopants in the middle, the bonds of a face's layer change by 0.35 Å, though the film passes our mark, so the values that count from it include that rearrangement. Both faces are grooved, as each outer plane has only half of its cations, in ridges. The layers here are equal groups of cations in order of height, so the top one is the ridge and half of the plane under it, and the second has the rest of that plane and half of the next. The middle has that one's other half, so a dopant there can lie as near a face as one in the second layer. Depths count from halfway up the ridge.", "r²SCAN+rVV10": -0.485, "r²SCAN": -0.43, "PBEsol": -0.399, "LDA": -0.447, "one-shot HSE06": -0.399}, {"member": "1 Ge for Zr", "note": "Its record lists doubts. Both faces are grooved, as each outer plane has only half of its cations, in ridges. The layers here are equal groups of cations in order of height, so the top one is the ridge and half of the plane under it, and the second has the rest of that plane and half of the next. The middle has that one's other half, so a dopant there can lie as near a face as one in the second layer. Depths count from halfway up the ridge.", "r²SCAN+rVV10": -1.892, "r²SCAN": -1.796, "PBEsol": -1.61, "LDA": -1.788, "one-shot HSE06": -1.791}, {"member": "1 Si for Zr", "note": "Its record lists doubts. Both faces are grooved, as each outer plane has only half of its cations, in ridges. The layers here are equal groups of cations in order of height, so the top one is the ridge and half of the plane under it, and the second has the rest of that plane and half of the next. The middle has that one's other half, so a dopant there can lie as near a face as one in the second layer. Depths count from halfway up the ridge.", "r²SCAN+rVV10": -2.349, "r²SCAN": -2.117, "PBEsol": -2.07, "LDA": -2.401, "one-shot HSE06": -1.932}, {"member": "1 Ti for Zr", "note": "Its record lists doubts. Both faces are grooved, as each outer plane has only half of its cations, in ridges. The layers here are equal groups of cations in order of height, so the top one is the ridge and half of the plane under it, and the second has the rest of that plane and half of the next. The middle has that one's other half, so a dopant there can lie as near a face as one in the second layer. Depths count from halfway up the ridge.", "r²SCAN+rVV10": -0.959, "r²SCAN": -0.911, "PBEsol": -0.854, "LDA": -0.971, "one-shot HSE06": -0.953}], "agreement": {"margin": 0.03, "all methods": {"on_each_member's_sign": {"agree": 10, "disagree": 0}, "on_each_pair's_order": {"agree": 37, "disagree": 2, "too_close_to_tell": 6}}, "r²SCAN against r²SCAN+rVV10": {"on_each_member's_sign": {"agree": 10, "disagree": 0}, "on_each_pair's_order": {"agree": 41, "disagree": 1, "too_close_to_tell": 3}, "mean_difference": 0.0864, "mean_absolute_difference_as_percent_of_the_mean_size": 5.8, "mean_absolute_difference_in_changes_between_members_as_percent_of_their_mean_size": 9.2}, "PBEsol against r²SCAN+rVV10": {"on_each_member's_sign": {"agree": 10, "disagree": 0}, "on_each_pair's_order": {"agree": 40, "disagree": 0, "too_close_to_tell": 5}, "mean_difference": 0.218, "mean_absolute_difference_as_percent_of_the_mean_size": 14.5, "mean_absolute_difference_in_changes_between_members_as_percent_of_their_mean_size": 15.1}, "LDA against r²SCAN+rVV10": {"on_each_member's_sign": {"agree": 10, "disagree": 0}, "on_each_pair's_order": {"agree": 39, "disagree": 1, "too_close_to_tell": 5}, "mean_difference": 0.102, "mean_absolute_difference_as_percent_of_the_mean_size": 7.9, "mean_absolute_difference_in_changes_between_members_as_percent_of_their_mean_size": 21.8}, "one-shot HSE06 against r²SCAN+rVV10": {"on_each_member's_sign": {"agree": 10, "disagree": 0}, "on_each_pair's_order": {"agree": 39, "disagree": 2, "too_close_to_tell": 4}, "mean_difference": 0.13, "mean_absolute_difference_as_percent_of_the_mean_size": 8.6, "mean_absolute_difference_in_changes_between_members_as_percent_of_their_mean_size": 13.8}}}, {"quantity": "the segregation energy from the middle to the second layer, in eV for each atom of the first-named dopant", "methods_and_checks": ["Single points, in VASP unless another code is named, on r²SCAN+rVV10 structures that the learned potential PET-MAD searched, at 0 K with static nuclei. One-shot HSE06 is HSE06's energy and levels on r²SCAN+rVV10's orbitals, without self-consistency. Each member is in the lowest form that was found to keep its phase and its dopants' depth, and their sites in those needn't be alike. r²SCAN+rVV10's segregation energies, against 4 estimated from annealed surfaces (Y in ZrO2 and Al2O3, Ca in MgO and Mg in Al2O3): 143% off on average (our mark is 50%), and 3 are too large in size; 4 of 4 have the right sign. This missed our marks. Their trends across dopants, and the solution energies, are unchecked. A search with twice the effort, from another seed, found a lower form, by over 0.05 eV a cell, in 3 of 35 of the dopants' depths that keep their phase. The largest gain was 1.05 eV a cell, or 70% of their mean solution energy."], "members": [{"member": "2 N for O and 1 O vacancy", "note": "Its record lists doubts. With the dopants in the second layer, the O vacancy has ended at or partly at the top face, so the values there include its own segregation. With the dopants in the middle, the bonds of a face's layer change by 0.33 Å, though the film passes our mark, so the values that count from it include that rearrangement. Both faces are grooved, as each outer plane has only half of its cations, in ridges. The layers here are equal groups of cations in order of height, so the top one is the ridge and half of the plane under it, and the second has the rest of that plane and half of the next. The middle has that one's other half, so a dopant there can lie as near a face as one in the second layer. Depths count from halfway up the ridge.", "r²SCAN+rVV10": -0.534, "r²SCAN": -0.523, "PBEsol": -0.49, "LDA": -0.493, "one-shot HSE06": -0.547}, {"member": "1 Sr for Zr and 1 O vacancy", "note": "Its record lists doubts. With the dopants in the second layer, the O vacancy has ended at or partly at the top face, so the values there include its own segregation. Both faces are grooved, as each outer plane has only half of its cations, in ridges. The layers here are equal groups of cations in order of height, so the top one is the ridge and half of the plane under it, and the second has the rest of that plane and half of the next. The middle has that one's other half, so a dopant there can lie as near a face as one in the second layer. Depths count from halfway up the ridge.", "r²SCAN+rVV10": -0.582, "r²SCAN": -0.559, "PBEsol": -0.473, "LDA": -0.428, "one-shot HSE06": -0.552}, {"member": "1 Al for Zr and 1 interstitial H", "note": "Its record lists doubts. With the dopants in the second layer, the H has ended at the top face, so the values there include its own segregation. Both faces are grooved, as each outer plane has only half of its cations, in ridges. The layers here are equal groups of cations in order of height, so the top one is the ridge and half of the plane under it, and the second has the rest of that plane and half of the next. The middle has that one's other half, so a dopant there can lie as near a face as one in the second layer. Depths count from halfway up the ridge.", "r²SCAN+rVV10": -1.677, "r²SCAN": -1.621, "PBEsol": -1.491, "LDA": -1.591, "one-shot HSE06": -1.62}, {"member": "1 La for Zr and 1 interstitial H", "note": "Its record lists doubts. With the dopants in the second layer, the H has ended at the top face, so the values there include its own segregation. Both faces are grooved, as each outer plane has only half of its cations, in ridges. The layers here are equal groups of cations in order of height, so the top one is the ridge and half of the plane under it, and the second has the rest of that plane and half of the next. The middle has that one's other half, so a dopant there can lie as near a face as one in the second layer. Depths count from halfway up the ridge.", "r²SCAN+rVV10": -0.785, "r²SCAN": -0.756, "PBEsol": -0.451, "LDA": -0.334, "one-shot HSE06": -0.699}, {"member": "2 Al for Zr and 1 O vacancy", "note": "Its record lists doubts. With the dopants in the second layer, the O vacancy has ended at or partly at the top face, so the values there include its own segregation. Both faces are grooved, as each outer plane has only half of its cations, in ridges. The layers here are equal groups of cations in order of height, so the top one is the ridge and half of the plane under it, and the second has the rest of that plane and half of the next. The middle has that one's other half, so a dopant there can lie as near a face as one in the second layer. Depths count from halfway up the ridge.", "r²SCAN+rVV10": -0.944, "r²SCAN": -0.908, "PBEsol": -0.842, "LDA": -0.898, "one-shot HSE06": -0.972}, {"member": "2 Gd for Zr and 1 O vacancy", "note": "Its record lists doubts. With the dopants in the middle, a lower form only narrowly fails our mark for keeping the phase, so no value here counts from there. With the dopants in the second layer, a film of the same atoms with flat faces lies 0.24 eV a cell lower in r²SCAN+rVV10, so the values there hold only while the faces stay grooved. With the dopants in the second layer, the O vacancy has ended at or partly at the top face, so the values there include its own segregation. Both faces are grooved, as each outer plane has only half of its cations, in ridges. The layers here are equal groups of cations in order of height, so the top one is the ridge and half of the plane under it, and the second has the rest of that plane and half of the next. The middle has that one's other half, so a dopant there can lie as near a face as one in the second layer. Depths count from halfway up the ridge."}, {"member": "2 La for Zr and 1 O vacancy", "note": "Its record lists doubts. With the dopants in the top layer, a film of the same atoms with flat faces lies 0.39 eV a cell lower in r²SCAN+rVV10, so the values there hold only while the faces stay grooved. With the dopants in the second layer, a film of the same atoms with flat faces lies 0.69 eV a cell lower in r²SCAN+rVV10, so the values there hold only while the faces stay grooved. Both faces are grooved, as each outer plane has only half of its cations, in ridges. The layers here are equal groups of cations in order of height, so the top one is the ridge and half of the plane under it, and the second has the rest of that plane and half of the next. The middle has that one's other half, so a dopant there can lie as near a face as one in the second layer. Depths count from halfway up the ridge.", "r²SCAN+rVV10": -0.248, "r²SCAN": -0.269, "PBEsol": -0.1, "LDA": 0.019, "one-shot HSE06": -0.245}, {"member": "2 Y for Zr and 1 O vacancy", "note": "Its record lists doubts. With the dopants in the second layer, the O vacancy has ended at or partly at the top face, so the values there include its own segregation. With the dopants in the middle, the bonds of a face's layer change by 0.35 Å, though the film passes our mark, so the values that count from it include that rearrangement. Both faces are grooved, as each outer plane has only half of its cations, in ridges. The layers here are equal groups of cations in order of height, so the top one is the ridge and half of the plane under it, and the second has the rest of that plane and half of the next. The middle has that one's other half, so a dopant there can lie as near a face as one in the second layer. Depths count from halfway up the ridge.", "r²SCAN+rVV10": -0.305, "r²SCAN": -0.309, "PBEsol": -0.283, "LDA": -0.248, "one-shot HSE06": -0.337}, {"member": "1 Ge for Zr", "note": "Its record lists doubts. Both faces are grooved, as each outer plane has only half of its cations, in ridges. The layers here are equal groups of cations in order of height, so the top one is the ridge and half of the plane under it, and the second has the rest of that plane and half of the next. The middle has that one's other half, so a dopant there can lie as near a face as one in the second layer. Depths count from halfway up the ridge.", "r²SCAN+rVV10": -1.164, "r²SCAN": -1.061, "PBEsol": -1.01, "LDA": -1.181, "one-shot HSE06": -1.1}, {"member": "1 Si for Zr", "note": "Its record lists doubts. Both faces are grooved, as each outer plane has only half of its cations, in ridges. The layers here are equal groups of cations in order of height, so the top one is the ridge and half of the plane under it, and the second has the rest of that plane and half of the next. The middle has that one's other half, so a dopant there can lie as near a face as one in the second layer. Depths count from halfway up the ridge.", "r²SCAN+rVV10": -1.486, "r²SCAN": -1.254, "PBEsol": -1.428, "LDA": -1.722, "one-shot HSE06": -1.15}, {"member": "1 Ti for Zr", "note": "Its record lists doubts. Both faces are grooved, as each outer plane has only half of its cations, in ridges. The layers here are equal groups of cations in order of height, so the top one is the ridge and half of the plane under it, and the second has the rest of that plane and half of the next. The middle has that one's other half, so a dopant there can lie as near a face as one in the second layer. Depths count from halfway up the ridge.", "r²SCAN+rVV10": -0.291, "r²SCAN": -0.236, "PBEsol": -0.205, "LDA": -0.295, "one-shot HSE06": -0.359}], "agreement": {"margin": 0.03, "all methods": {"on_each_member's_sign": {"agree": 9, "disagree": 0, "too_close_to_tell": 1}, "on_each_pair's_order": {"agree": 39, "disagree": 6}}, "r²SCAN against r²SCAN+rVV10": {"on_each_member's_sign": {"agree": 10, "disagree": 0}, "on_each_pair's_order": {"agree": 43, "disagree": 1, "too_close_to_tell": 1}, "mean_difference": 0.052, "mean_absolute_difference_as_percent_of_the_mean_size": 7.1, "mean_absolute_difference_in_changes_between_members_as_percent_of_their_mean_size": 12.4}, "PBEsol against r²SCAN+rVV10": {"on_each_member's_sign": {"agree": 10, "disagree": 0}, "on_each_pair's_order": {"agree": 41, "disagree": 1, "too_close_to_tell": 3}, "mean_difference": 0.124, "mean_absolute_difference_as_percent_of_the_mean_size": 15.5, "mean_absolute_difference_in_changes_between_members_as_percent_of_their_mean_size": 16.6}, "LDA against r²SCAN+rVV10": {"on_each_member's_sign": {"agree": 9, "disagree": 0, "too_close_to_tell": 1}, "on_each_pair's_order": {"agree": 40, "disagree": 4, "too_close_to_tell": 1}, "mean_difference": 0.0845, "mean_absolute_difference_as_percent_of_the_mean_size": 17.0, "mean_absolute_difference_in_changes_between_members_as_percent_of_their_mean_size": 33.8}, "one-shot HSE06 against r²SCAN+rVV10": {"on_each_member's_sign": {"agree": 10, "disagree": 0}, "on_each_pair's_order": {"agree": 43, "disagree": 0, "too_close_to_tell": 2}, "mean_difference": 0.0435, "mean_absolute_difference_as_percent_of_the_mean_size": 8.9, "mean_absolute_difference_in_changes_between_members_as_percent_of_their_mean_size": 19.1}}}, {"quantity": "the segregation energy from the second to the top layer, in eV for each atom of the first-named dopant", "methods_and_checks": ["Single points, in VASP unless another code is named, on r²SCAN+rVV10 structures that the learned potential PET-MAD searched, at 0 K with static nuclei. One-shot HSE06 is HSE06's energy and levels on r²SCAN+rVV10's orbitals, without self-consistency. Each member is in the lowest form that was found to keep its phase and its dopants' depth, and their sites in those needn't be alike. r²SCAN+rVV10's segregation energies, against 4 estimated from annealed surfaces (Y in ZrO2 and Al2O3, Ca in MgO and Mg in Al2O3): 143% off on average (our mark is 50%), and 3 are too large in size; 4 of 4 have the right sign. This missed our marks. Their trends across dopants, and the solution energies, are unchecked. A search with twice the effort, from another seed, found a lower form, by over 0.05 eV a cell, in 3 of 35 of the dopants' depths that keep their phase. The largest gain was 1.05 eV a cell, or 70% of their mean solution energy."], "members": [{"member": "2 N for O and 1 O vacancy", "note": "Its record lists doubts. With the dopants in the second layer, the O vacancy has ended at or partly at the top face, so the values there include its own segregation. With the dopants in the middle, the bonds of a face's layer change by 0.33 Å, though the film passes our mark, so the values that count from it include that rearrangement. Both faces are grooved, as each outer plane has only half of its cations, in ridges. The layers here are equal groups of cations in order of height, so the top one is the ridge and half of the plane under it, and the second has the rest of that plane and half of the next. The middle has that one's other half, so a dopant there can lie as near a face as one in the second layer. Depths count from halfway up the ridge.", "r²SCAN+rVV10": -0.468, "r²SCAN": -0.429, "PBEsol": -0.397, "LDA": -0.449, "one-shot HSE06": -0.384}, {"member": "1 Sr for Zr and 1 O vacancy", "note": "Its record lists doubts. With the dopants in the second layer, the O vacancy has ended at or partly at the top face, so the values there include its own segregation. Both faces are grooved, as each outer plane has only half of its cations, in ridges. The layers here are equal groups of cations in order of height, so the top one is the ridge and half of the plane under it, and the second has the rest of that plane and half of the next. The middle has that one's other half, so a dopant there can lie as near a face as one in the second layer. Depths count from halfway up the ridge.", "r²SCAN+rVV10": -1.29, "r²SCAN": -1.229, "PBEsol": -1.122, "LDA": -1.186, "one-shot HSE06": -1.196}, {"member": "1 Al for Zr and 1 interstitial H", "note": "Its record lists doubts. With the dopants in the second layer, the H has ended at the top face, so the values there include its own segregation. Both faces are grooved, as each outer plane has only half of its cations, in ridges. The layers here are equal groups of cations in order of height, so the top one is the ridge and half of the plane under it, and the second has the rest of that plane and half of the next. The middle has that one's other half, so a dopant there can lie as near a face as one in the second layer. Depths count from halfway up the ridge.", "r²SCAN+rVV10": -0.264, "r²SCAN": -0.21, "PBEsol": -0.135, "LDA": -0.212, "one-shot HSE06": -0.172}, {"member": "1 La for Zr and 1 interstitial H", "note": "Its record lists doubts. With the dopants in the second layer, the H has ended at the top face, so the values there include its own segregation. Both faces are grooved, as each outer plane has only half of its cations, in ridges. The layers here are equal groups of cations in order of height, so the top one is the ridge and half of the plane under it, and the second has the rest of that plane and half of the next. The middle has that one's other half, so a dopant there can lie as near a face as one in the second layer. Depths count from halfway up the ridge.", "r²SCAN+rVV10": -1.494, "r²SCAN": -1.528, "PBEsol": -1.475, "LDA": -1.5, "one-shot HSE06": -1.501}, {"member": "2 Al for Zr and 1 O vacancy", "note": "Its record lists doubts. With the dopants in the second layer, the O vacancy has ended at or partly at the top face, so the values there include its own segregation. Both faces are grooved, as each outer plane has only half of its cations, in ridges. The layers here are equal groups of cations in order of height, so the top one is the ridge and half of the plane under it, and the second has the rest of that plane and half of the next. The middle has that one's other half, so a dopant there can lie as near a face as one in the second layer. Depths count from halfway up the ridge.", "r²SCAN+rVV10": -0.379, "r²SCAN": -0.286, "PBEsol": -0.271, "LDA": -0.449, "one-shot HSE06": -0.208}, {"member": "2 Gd for Zr and 1 O vacancy", "note": "Its record lists doubts. With the dopants in the middle, a lower form only narrowly fails our mark for keeping the phase, so no value here counts from there. With the dopants in the second layer, a film of the same atoms with flat faces lies 0.24 eV a cell lower in r²SCAN+rVV10, so the values there hold only while the faces stay grooved. With the dopants in the second layer, the O vacancy has ended at or partly at the top face, so the values there include its own segregation. Both faces are grooved, as each outer plane has only half of its cations, in ridges. The layers here are equal groups of cations in order of height, so the top one is the ridge and half of the plane under it, and the second has the rest of that plane and half of the next. The middle has that one's other half, so a dopant there can lie as near a face as one in the second layer. Depths count from halfway up the ridge.", "r²SCAN+rVV10": -0.209, "r²SCAN": -0.152, "PBEsol": -0.136, "LDA": -0.205, "one-shot HSE06": -0.092}, {"member": "2 La for Zr and 1 O vacancy", "note": "Its record lists doubts. With the dopants in the top layer, a film of the same atoms with flat faces lies 0.39 eV a cell lower in r²SCAN+rVV10, so the values there hold only while the faces stay grooved. With the dopants in the second layer, a film of the same atoms with flat faces lies 0.69 eV a cell lower in r²SCAN+rVV10, so the values there hold only while the faces stay grooved. Both faces are grooved, as each outer plane has only half of its cations, in ridges. The layers here are equal groups of cations in order of height, so the top one is the ridge and half of the plane under it, and the second has the rest of that plane and half of the next. The middle has that one's other half, so a dopant there can lie as near a face as one in the second layer. Depths count from halfway up the ridge.", "r²SCAN+rVV10": -0.742, "r²SCAN": -0.656, "PBEsol": -0.729, "LDA": -0.939, "one-shot HSE06": -0.619}, {"member": "2 Y for Zr and 1 O vacancy", "note": "Its record lists doubts. With the dopants in the second layer, the O vacancy has ended at or partly at the top face, so the values there include its own segregation. With the dopants in the middle, the bonds of a face's layer change by 0.35 Å, though the film passes our mark, so the values that count from it include that rearrangement. Both faces are grooved, as each outer plane has only half of its cations, in ridges. The layers here are equal groups of cations in order of height, so the top one is the ridge and half of the plane under it, and the second has the rest of that plane and half of the next. The middle has that one's other half, so a dopant there can lie as near a face as one in the second layer. Depths count from halfway up the ridge.", "r²SCAN+rVV10": -0.18, "r²SCAN": -0.121, "PBEsol": -0.115, "LDA": -0.199, "one-shot HSE06": -0.062}, {"member": "1 Ge for Zr", "note": "Its record lists doubts. Both faces are grooved, as each outer plane has only half of its cations, in ridges. The layers here are equal groups of cations in order of height, so the top one is the ridge and half of the plane under it, and the second has the rest of that plane and half of the next. The middle has that one's other half, so a dopant there can lie as near a face as one in the second layer. Depths count from halfway up the ridge.", "r²SCAN+rVV10": -0.729, "r²SCAN": -0.735, "PBEsol": -0.6, "LDA": -0.607, "one-shot HSE06": -0.69}, {"member": "1 Si for Zr", "note": "Its record lists doubts. Both faces are grooved, as each outer plane has only half of its cations, in ridges. The layers here are equal groups of cations in order of height, so the top one is the ridge and half of the plane under it, and the second has the rest of that plane and half of the next. The middle has that one's other half, so a dopant there can lie as near a face as one in the second layer. Depths count from halfway up the ridge.", "r²SCAN+rVV10": -0.863, "r²SCAN": -0.863, "PBEsol": -0.642, "LDA": -0.679, "one-shot HSE06": -0.781}, {"member": "1 Ti for Zr", "note": "Its record lists doubts. Both faces are grooved, as each outer plane has only half of its cations, in ridges. The layers here are equal groups of cations in order of height, so the top one is the ridge and half of the plane under it, and the second has the rest of that plane and half of the next. The middle has that one's other half, so a dopant there can lie as near a face as one in the second layer. Depths count from halfway up the ridge.", "r²SCAN+rVV10": -0.668, "r²SCAN": -0.675, "PBEsol": -0.649, "LDA": -0.675, "one-shot HSE06": -0.593}], "agreement": {"margin": 0.03, "all methods": {"on_each_member's_sign": {"agree": 11, "disagree": 0}, "on_each_pair's_order": {"agree": 46, "disagree": 3, "too_close_to_tell": 6}}, "r²SCAN against r²SCAN+rVV10": {"on_each_member's_sign": {"agree": 11, "disagree": 0}, "on_each_pair's_order": {"agree": 52, "disagree": 0, "too_close_to_tell": 3}, "mean_difference": 0.0365, "mean_absolute_difference_as_percent_of_the_mean_size": 6.8, "mean_absolute_difference_in_changes_between_members_as_percent_of_their_mean_size": 9.8}, "PBEsol against r²SCAN+rVV10": {"on_each_member's_sign": {"agree": 11, "disagree": 0}, "on_each_pair's_order": {"agree": 48, "disagree": 2, "too_close_to_tell": 5}, "mean_difference": 0.0923, "mean_absolute_difference_as_percent_of_the_mean_size": 13.9, "mean_absolute_difference_in_changes_between_members_as_percent_of_their_mean_size": 15.6}, "LDA against r²SCAN+rVV10": {"on_each_member's_sign": {"agree": 11, "disagree": 0}, "on_each_pair's_order": {"agree": 47, "disagree": 2, "too_close_to_tell": 6}, "mean_difference": 0.0169, "mean_absolute_difference_as_percent_of_the_mean_size": 10.8, "mean_absolute_difference_in_changes_between_members_as_percent_of_their_mean_size": 23.3}, "one-shot HSE06 against r²SCAN+rVV10": {"on_each_member's_sign": {"agree": 11, "disagree": 0}, "on_each_pair's_order": {"agree": 52, "disagree": 0, "too_close_to_tell": 3}, "mean_difference": 0.0898, "mean_absolute_difference_as_percent_of_the_mean_size": 13.8, "mean_absolute_difference_in_changes_between_members_as_percent_of_their_mean_size": 10.5}}}, {"quantity": "the change in the top's vacuum level over the bottom's, with the dopants in the top layer, in eV", "methods_and_checks": ["Single points, in VASP unless another code is named, on r²SCAN+rVV10 structures that the learned potential PET-MAD searched, at 0 K with static nuclei. One-shot HSE06 is HSE06's energy and levels on r²SCAN+rVV10's orbitals, without self-consistency. Each member is in the lowest form that was found to keep its phase and its dopants' depth, and their sites in those needn't be alike. It hasn't been checked against measurements. A search with twice the effort, from another seed, found a lower form, by over 0.05 eV a cell, in 3 of 35 of the dopants' depths that keep their phase. The largest gain was 1.05 eV a cell, or 70% of their mean solution energy. A doped film often has several nearly tied forms, and which is lowest can change the vacuum's step by 1 eV, or as much as its whole size."], "members": [{"member": "2 N for O and 1 O vacancy", "note": "Its record lists doubts. With the dopants in the second layer, the O vacancy has ended at or partly at the top face, so the values there include its own segregation. With the dopants in the middle, the bonds of a face's layer change by 0.33 Å, though the film passes our mark, so the values that count from it include that rearrangement. Both faces are grooved, as each outer plane has only half of its cations, in ridges. The layers here are equal groups of cations in order of height, so the top one is the ridge and half of the plane under it, and the second has the rest of that plane and half of the next. The middle has that one's other half, so a dopant there can lie as near a face as one in the second layer. Depths count from halfway up the ridge.", "r²SCAN+rVV10": -1.03, "r²SCAN": -1.04, "PBEsol": -0.95, "LDA": -0.95}, {"member": "1 Sr for Zr and 1 O vacancy", "note": "Its record lists doubts. With the dopants in the second layer, the O vacancy has ended at or partly at the top face, so the values there include its own segregation. Both faces are grooved, as each outer plane has only half of its cations, in ridges. The layers here are equal groups of cations in order of height, so the top one is the ridge and half of the plane under it, and the second has the rest of that plane and half of the next. The middle has that one's other half, so a dopant there can lie as near a face as one in the second layer. Depths count from halfway up the ridge.", "r²SCAN+rVV10": -1.43, "r²SCAN": -1.44, "PBEsol": -1.37, "LDA": -1.37}, {"member": "1 Al for Zr and 1 interstitial H", "note": "Its record lists doubts. With the dopants in the second layer, the H has ended at the top face, so the values there include its own segregation. Both faces are grooved, as each outer plane has only half of its cations, in ridges. The layers here are equal groups of cations in order of height, so the top one is the ridge and half of the plane under it, and the second has the rest of that plane and half of the next. The middle has that one's other half, so a dopant there can lie as near a face as one in the second layer. Depths count from halfway up the ridge.", "r²SCAN+rVV10": -0.93, "r²SCAN": -0.93, "PBEsol": -0.88, "LDA": -0.89}, {"member": "1 La for Zr and 1 interstitial H", "note": "Its record lists doubts. With the dopants in the second layer, the H has ended at the top face, so the values there include its own segregation. Both faces are grooved, as each outer plane has only half of its cations, in ridges. The layers here are equal groups of cations in order of height, so the top one is the ridge and half of the plane under it, and the second has the rest of that plane and half of the next. The middle has that one's other half, so a dopant there can lie as near a face as one in the second layer. Depths count from halfway up the ridge.", "r²SCAN+rVV10": -1.24, "r²SCAN": -1.24, "PBEsol": -1.17, "LDA": -1.18}, {"member": "2 Al for Zr and 1 O vacancy", "note": "Its record lists doubts. With the dopants in the second layer, the O vacancy has ended at or partly at the top face, so the values there include its own segregation. Both faces are grooved, as each outer plane has only half of its cations, in ridges. The layers here are equal groups of cations in order of height, so the top one is the ridge and half of the plane under it, and the second has the rest of that plane and half of the next. The middle has that one's other half, so a dopant there can lie as near a face as one in the second layer. Depths count from halfway up the ridge.", "r²SCAN+rVV10": -0.7, "r²SCAN": -0.7, "PBEsol": -0.64, "LDA": -0.66}, {"member": "2 Gd for Zr and 1 O vacancy", "note": "Its record lists doubts. With the dopants in the middle, a lower form only narrowly fails our mark for keeping the phase, so no value here counts from there. With the dopants in the second layer, a film of the same atoms with flat faces lies 0.24 eV a cell lower in r²SCAN+rVV10, so the values there hold only while the faces stay grooved. With the dopants in the second layer, the O vacancy has ended at or partly at the top face, so the values there include its own segregation. Both faces are grooved, as each outer plane has only half of its cations, in ridges. The layers here are equal groups of cations in order of height, so the top one is the ridge and half of the plane under it, and the second has the rest of that plane and half of the next. The middle has that one's other half, so a dopant there can lie as near a face as one in the second layer. Depths count from halfway up the ridge.", "r²SCAN+rVV10": -1.63, "r²SCAN": -1.64, "PBEsol": -1.52, "LDA": -1.52}, {"member": "2 La for Zr and 1 O vacancy", "note": "Its record lists doubts. With the dopants in the top layer, a film of the same atoms with flat faces lies 0.39 eV a cell lower in r²SCAN+rVV10, so the values there hold only while the faces stay grooved. With the dopants in the second layer, a film of the same atoms with flat faces lies 0.69 eV a cell lower in r²SCAN+rVV10, so the values there hold only while the faces stay grooved. Both faces are grooved, as each outer plane has only half of its cations, in ridges. The layers here are equal groups of cations in order of height, so the top one is the ridge and half of the plane under it, and the second has the rest of that plane and half of the next. The middle has that one's other half, so a dopant there can lie as near a face as one in the second layer. Depths count from halfway up the ridge.", "r²SCAN+rVV10": -2.16, "r²SCAN": -2.17, "PBEsol": -2.02, "LDA": -2.04}, {"member": "2 Y for Zr and 1 O vacancy", "note": "Its record lists doubts. With the dopants in the second layer, the O vacancy has ended at or partly at the top face, so the values there include its own segregation. With the dopants in the middle, the bonds of a face's layer change by 0.35 Å, though the film passes our mark, so the values that count from it include that rearrangement. Both faces are grooved, as each outer plane has only half of its cations, in ridges. The layers here are equal groups of cations in order of height, so the top one is the ridge and half of the plane under it, and the second has the rest of that plane and half of the next. The middle has that one's other half, so a dopant there can lie as near a face as one in the second layer. Depths count from halfway up the ridge.", "r²SCAN+rVV10": -1.6, "r²SCAN": -1.61, "PBEsol": -1.5, "LDA": -1.5}, {"member": "1 Ge for Zr", "note": "Its record lists doubts. Both faces are grooved, as each outer plane has only half of its cations, in ridges. The layers here are equal groups of cations in order of height, so the top one is the ridge and half of the plane under it, and the second has the rest of that plane and half of the next. The middle has that one's other half, so a dopant there can lie as near a face as one in the second layer. Depths count from halfway up the ridge.", "r²SCAN+rVV10": -1.13, "r²SCAN": -1.14, "PBEsol": -1.05, "LDA": -1.05}, {"member": "1 Si for Zr", "note": "Its record lists doubts. Both faces are grooved, as each outer plane has only half of its cations, in ridges. The layers here are equal groups of cations in order of height, so the top one is the ridge and half of the plane under it, and the second has the rest of that plane and half of the next. The middle has that one's other half, so a dopant there can lie as near a face as one in the second layer. Depths count from halfway up the ridge.", "r²SCAN+rVV10": -1.35, "r²SCAN": -1.36, "PBEsol": -1.25, "LDA": -1.26}, {"member": "1 Ti for Zr", "note": "Its record lists doubts. Both faces are grooved, as each outer plane has only half of its cations, in ridges. The layers here are equal groups of cations in order of height, so the top one is the ridge and half of the plane under it, and the second has the rest of that plane and half of the next. The middle has that one's other half, so a dopant there can lie as near a face as one in the second layer. Depths count from halfway up the ridge.", "r²SCAN+rVV10": -0.49, "r²SCAN": -0.49, "PBEsol": -0.45, "LDA": -0.45}], "agreement": {"margin": 0.05, "all methods": {"on_each_member's_sign": {"agree": 11, "disagree": 0}, "on_each_pair's_order": {"agree": 54, "disagree": 0, "too_close_to_tell": 1}}, "r²SCAN against r²SCAN+rVV10": {"on_each_member's_sign": {"agree": 11, "disagree": 0}, "on_each_pair's_order": {"agree": 54, "disagree": 0, "too_close_to_tell": 1}, "mean_difference": -0.00636, "mean_absolute_difference_as_percent_of_the_mean_size": 0.5, "mean_absolute_difference_in_changes_between_members_as_percent_of_their_mean_size": 0.9}, "PBEsol against r²SCAN+rVV10": {"on_each_member's_sign": {"agree": 11, "disagree": 0}, "on_each_pair's_order": {"agree": 54, "disagree": 0, "too_close_to_tell": 1}, "mean_difference": 0.0809, "mean_absolute_difference_as_percent_of_the_mean_size": 6.5, "mean_absolute_difference_in_changes_between_members_as_percent_of_their_mean_size": 6.3}, "LDA against r²SCAN+rVV10": {"on_each_member's_sign": {"agree": 11, "disagree": 0}, "on_each_pair's_order": {"agree": 54, "disagree": 0, "too_close_to_tell": 1}, "mean_difference": 0.0745, "mean_absolute_difference_as_percent_of_the_mean_size": 6.0, "mean_absolute_difference_in_changes_between_members_as_percent_of_their_mean_size": 6.2}}}, {"quantity": "the solution energy in the middle, against the dopants' and the host's own compounds, in eV for each atom of the first-named dopant", "methods_and_checks": ["Single points, in VASP unless another code is named, on r²SCAN+rVV10 structures that the learned potential PET-MAD searched, at 0 K with static nuclei. One-shot HSE06 is HSE06's energy and levels on r²SCAN+rVV10's orbitals, without self-consistency. Each member is in the lowest form that was found to keep its phase and its dopants' depth, and their sites in those needn't be alike. r²SCAN+rVV10's segregation energies, against 4 estimated from annealed surfaces (Y in ZrO2 and Al2O3, Ca in MgO and Mg in Al2O3): 143% off on average (our mark is 50%), and 3 are too large in size; 4 of 4 have the right sign. This missed our marks. Their trends across dopants, and the solution energies, are unchecked. A search with twice the effort, from another seed, found a lower form, by over 0.05 eV a cell, in 3 of 35 of the dopants' depths that keep their phase. The largest gain was 1.05 eV a cell, or 70% of their mean solution energy."], "members": [{"member": "1 Sr for Zr and 1 O vacancy", "note": "Its record lists doubts. With the dopants in the second layer, the O vacancy has ended at or partly at the top face, so the values there include its own segregation. Both faces are grooved, as each outer plane has only half of its cations, in ridges. The layers here are equal groups of cations in order of height, so the top one is the ridge and half of the plane under it, and the second has the rest of that plane and half of the next. The middle has that one's other half, so a dopant there can lie as near a face as one in the second layer. Depths count from halfway up the ridge.", "r²SCAN+rVV10": 0.42, "r²SCAN": 0.351, "PBEsol": 0.251, "LDA": 0.23, "one-shot HSE06": 0.256}, {"member": "2 Al for Zr and 1 O vacancy", "note": "Its record lists doubts. With the dopants in the second layer, the O vacancy has ended at or partly at the top face, so the values there include its own segregation. Both faces are grooved, as each outer plane has only half of its cations, in ridges. The layers here are equal groups of cations in order of height, so the top one is the ridge and half of the plane under it, and the second has the rest of that plane and half of the next. The middle has that one's other half, so a dopant there can lie as near a face as one in the second layer. Depths count from halfway up the ridge.", "r²SCAN+rVV10": 1.461, "r²SCAN": 1.385, "PBEsol": 1.313, "LDA": 1.467, "one-shot HSE06": 1.369}, {"member": "2 Gd for Zr and 1 O vacancy", "note": "Its record lists doubts. With the dopants in the middle, a lower form only narrowly fails our mark for keeping the phase, so no value here counts from there. With the dopants in the second layer, a film of the same atoms with flat faces lies 0.24 eV a cell lower in r²SCAN+rVV10, so the values there hold only while the faces stay grooved. With the dopants in the second layer, the O vacancy has ended at or partly at the top face, so the values there include its own segregation. Both faces are grooved, as each outer plane has only half of its cations, in ridges. The layers here are equal groups of cations in order of height, so the top one is the ridge and half of the plane under it, and the second has the rest of that plane and half of the next. The middle has that one's other half, so a dopant there can lie as near a face as one in the second layer. Depths count from halfway up the ridge."}, {"member": "2 La for Zr and 1 O vacancy", "note": "Its record lists doubts. With the dopants in the top layer, a film of the same atoms with flat faces lies 0.39 eV a cell lower in r²SCAN+rVV10, so the values there hold only while the faces stay grooved. With the dopants in the second layer, a film of the same atoms with flat faces lies 0.69 eV a cell lower in r²SCAN+rVV10, so the values there hold only while the faces stay grooved. Both faces are grooved, as each outer plane has only half of its cations, in ridges. The layers here are equal groups of cations in order of height, so the top one is the ridge and half of the plane under it, and the second has the rest of that plane and half of the next. The middle has that one's other half, so a dopant there can lie as near a face as one in the second layer. Depths count from halfway up the ridge.", "r²SCAN+rVV10": 0.526, "r²SCAN": 0.49, "PBEsol": 0.368, "LDA": 0.333, "one-shot HSE06": 0.389}, {"member": "2 Y for Zr and 1 O vacancy", "note": "Its record lists doubts. With the dopants in the second layer, the O vacancy has ended at or partly at the top face, so the values there include its own segregation. With the dopants in the middle, the bonds of a face's layer change by 0.35 Å, though the film passes our mark, so the values that count from it include that rearrangement. Both faces are grooved, as each outer plane has only half of its cations, in ridges. The layers here are equal groups of cations in order of height, so the top one is the ridge and half of the plane under it, and the second has the rest of that plane and half of the next. The middle has that one's other half, so a dopant there can lie as near a face as one in the second layer. Depths count from halfway up the ridge.", "r²SCAN+rVV10": 0.311, "r²SCAN": 0.299, "PBEsol": 0.227, "LDA": 0.168, "one-shot HSE06": 0.234}, {"member": "1 Ge for Zr", "note": "Its record lists doubts. Both faces are grooved, as each outer plane has only half of its cations, in ridges. The layers here are equal groups of cations in order of height, so the top one is the ridge and half of the plane under it, and the second has the rest of that plane and half of the next. The middle has that one's other half, so a dopant there can lie as near a face as one in the second layer. Depths count from halfway up the ridge.", "r²SCAN+rVV10": 1.43, "r²SCAN": 1.382, "PBEsol": 1.241, "LDA": 1.381, "one-shot HSE06": 1.433}, {"member": "1 Si for Zr", "note": "Its record lists doubts. Both faces are grooved, as each outer plane has only half of its cations, in ridges. The layers here are equal groups of cations in order of height, so the top one is the ridge and half of the plane under it, and the second has the rest of that plane and half of the next. The middle has that one's other half, so a dopant there can lie as near a face as one in the second layer. Depths count from halfway up the ridge.", "r²SCAN+rVV10": 2.097, "r²SCAN": 2.09, "PBEsol": 1.913, "LDA": 1.963, "one-shot HSE06": 2.086}, {"member": "1 Ti for Zr", "note": "Its record lists doubts. Both faces are grooved, as each outer plane has only half of its cations, in ridges. The layers here are equal groups of cations in order of height, so the top one is the ridge and half of the plane under it, and the second has the rest of that plane and half of the next. The middle has that one's other half, so a dopant there can lie as near a face as one in the second layer. Depths count from halfway up the ridge.", "r²SCAN+rVV10": 0.414, "r²SCAN": 0.404, "PBEsol": 0.364, "LDA": 0.447, "one-shot HSE06": 0.479}], "agreement": {"margin": 0.03, "all methods": {"on_each_member's_sign": {"agree": 7, "disagree": 0}, "on_each_pair's_order": {"agree": 17, "disagree": 2, "too_close_to_tell": 2}}, "r²SCAN against r²SCAN+rVV10": {"on_each_member's_sign": {"agree": 7, "disagree": 0}, "on_each_pair's_order": {"agree": 19, "disagree": 0, "too_close_to_tell": 2}, "mean_difference": -0.0369, "mean_absolute_difference_as_percent_of_the_mean_size": 3.9, "mean_absolute_difference_in_changes_between_members_as_percent_of_their_mean_size": 4.3}, "PBEsol against r²SCAN+rVV10": {"on_each_member's_sign": {"agree": 7, "disagree": 0}, "on_each_pair's_order": {"agree": 18, "disagree": 0, "too_close_to_tell": 3}, "mean_difference": -0.14, "mean_absolute_difference_as_percent_of_the_mean_size": 14.7, "mean_absolute_difference_in_changes_between_members_as_percent_of_their_mean_size": 7.5}, "LDA against r²SCAN+rVV10": {"on_each_member's_sign": {"agree": 7, "disagree": 0}, "on_each_pair's_order": {"agree": 19, "disagree": 1, "too_close_to_tell": 1}, "mean_difference": -0.0957, "mean_absolute_difference_as_percent_of_the_mean_size": 11.2, "mean_absolute_difference_in_changes_between_members_as_percent_of_their_mean_size": 13.8}, "one-shot HSE06 against r²SCAN+rVV10": {"on_each_member's_sign": {"agree": 7, "disagree": 0}, "on_each_pair's_order": {"agree": 17, "disagree": 2, "too_close_to_tell": 2}, "mean_difference": -0.059, "mean_absolute_difference_as_percent_of_the_mean_size": 8.2, "mean_absolute_difference_in_changes_between_members_as_percent_of_their_mean_size": 12.4}}}, {"quantity": "the solution energy in the top layer, against the dopants' and the host's own compounds, in eV for each atom of the first-named dopant", "methods_and_checks": ["Single points, in VASP unless another code is named, on r²SCAN+rVV10 structures that the learned potential PET-MAD searched, at 0 K with static nuclei. One-shot HSE06 is HSE06's energy and levels on r²SCAN+rVV10's orbitals, without self-consistency. Each member is in the lowest form that was found to keep its phase and its dopants' depth, and their sites in those needn't be alike. r²SCAN+rVV10's segregation energies, against 4 estimated from annealed surfaces (Y in ZrO2 and Al2O3, Ca in MgO and Mg in Al2O3): 143% off on average (our mark is 50%), and 3 are too large in size; 4 of 4 have the right sign. This missed our marks. Their trends across dopants, and the solution energies, are unchecked. A search with twice the effort, from another seed, found a lower form, by over 0.05 eV a cell, in 3 of 35 of the dopants' depths that keep their phase. The largest gain was 1.05 eV a cell, or 70% of their mean solution energy."], "members": [{"member": "1 Sr for Zr and 1 O vacancy", "note": "Its record lists doubts. With the dopants in the second layer, the O vacancy has ended at or partly at the top face, so the values there include its own segregation. Both faces are grooved, as each outer plane has only half of its cations, in ridges. The layers here are equal groups of cations in order of height, so the top one is the ridge and half of the plane under it, and the second has the rest of that plane and half of the next. The middle has that one's other half, so a dopant there can lie as near a face as one in the second layer. Depths count from halfway up the ridge.", "r²SCAN+rVV10": -1.452, "r²SCAN": -1.437, "PBEsol": -1.344, "LDA": -1.384, "one-shot HSE06": -1.492}, {"member": "2 Al for Zr and 1 O vacancy", "note": "Its record lists doubts. With the dopants in the second layer, the O vacancy has ended at or partly at the top face, so the values there include its own segregation. Both faces are grooved, as each outer plane has only half of its cations, in ridges. The layers here are equal groups of cations in order of height, so the top one is the ridge and half of the plane under it, and the second has the rest of that plane and half of the next. The middle has that one's other half, so a dopant there can lie as near a face as one in the second layer. Depths count from halfway up the ridge.", "r²SCAN+rVV10": 0.138, "r²SCAN": 0.191, "PBEsol": 0.2, "LDA": 0.12, "one-shot HSE06": 0.19}, {"member": "2 Gd for Zr and 1 O vacancy", "note": "Its record lists doubts. With the dopants in the middle, a lower form only narrowly fails our mark for keeping the phase, so no value here counts from there. With the dopants in the second layer, a film of the same atoms with flat faces lies 0.24 eV a cell lower in r²SCAN+rVV10, so the values there hold only while the faces stay grooved. With the dopants in the second layer, the O vacancy has ended at or partly at the top face, so the values there include its own segregation. Both faces are grooved, as each outer plane has only half of its cations, in ridges. The layers here are equal groups of cations in order of height, so the top one is the ridge and half of the plane under it, and the second has the rest of that plane and half of the next. The middle has that one's other half, so a dopant there can lie as near a face as one in the second layer. Depths count from halfway up the ridge.", "r²SCAN+rVV10": -0.214, "r²SCAN": -0.17, "PBEsol": -0.211, "LDA": -0.327, "one-shot HSE06": -0.221}, {"member": "2 La for Zr and 1 O vacancy", "note": "Its record lists doubts. With the dopants in the top layer, a film of the same atoms with flat faces lies 0.39 eV a cell lower in r²SCAN+rVV10, so the values there hold only while the faces stay grooved. With the dopants in the second layer, a film of the same atoms with flat faces lies 0.69 eV a cell lower in r²SCAN+rVV10, so the values there hold only while the faces stay grooved. Both faces are grooved, as each outer plane has only half of its cations, in ridges. The layers here are equal groups of cations in order of height, so the top one is the ridge and half of the plane under it, and the second has the rest of that plane and half of the next. The middle has that one's other half, so a dopant there can lie as near a face as one in the second layer. Depths count from halfway up the ridge.", "r²SCAN+rVV10": -0.464, "r²SCAN": -0.435, "PBEsol": -0.462, "LDA": -0.587, "one-shot HSE06": -0.475}, {"member": "2 Y for Zr and 1 O vacancy", "note": "Its record lists doubts. With the dopants in the second layer, the O vacancy has ended at or partly at the top face, so the values there include its own segregation. With the dopants in the middle, the bonds of a face's layer change by 0.35 Å, though the film passes our mark, so the values that count from it include that rearrangement. Both faces are grooved, as each outer plane has only half of its cations, in ridges. The layers here are equal groups of cations in order of height, so the top one is the ridge and half of the plane under it, and the second has the rest of that plane and half of the next. The middle has that one's other half, so a dopant there can lie as near a face as one in the second layer. Depths count from halfway up the ridge.", "r²SCAN+rVV10": -0.174, "r²SCAN": -0.131, "PBEsol": -0.171, "LDA": -0.279, "one-shot HSE06": -0.165}, {"member": "1 Ge for Zr", "note": "Its record lists doubts. Both faces are grooved, as each outer plane has only half of its cations, in ridges. The layers here are equal groups of cations in order of height, so the top one is the ridge and half of the plane under it, and the second has the rest of that plane and half of the next. The middle has that one's other half, so a dopant there can lie as near a face as one in the second layer. Depths count from halfway up the ridge.", "r²SCAN+rVV10": -0.462, "r²SCAN": -0.414, "PBEsol": -0.369, "LDA": -0.406, "one-shot HSE06": -0.358}, {"member": "1 Si for Zr", "note": "Its record lists doubts. Both faces are grooved, as each outer plane has only half of its cations, in ridges. The layers here are equal groups of cations in order of height, so the top one is the ridge and half of the plane under it, and the second has the rest of that plane and half of the next. The middle has that one's other half, so a dopant there can lie as near a face as one in the second layer. Depths count from halfway up the ridge.", "r²SCAN+rVV10": -0.252, "r²SCAN": -0.027, "PBEsol": -0.157, "LDA": -0.438, "one-shot HSE06": 0.155}, {"member": "1 Ti for Zr", "note": "Its record lists doubts. Both faces are grooved, as each outer plane has only half of its cations, in ridges. The layers here are equal groups of cations in order of height, so the top one is the ridge and half of the plane under it, and the second has the rest of that plane and half of the next. The middle has that one's other half, so a dopant there can lie as near a face as one in the second layer. Depths count from halfway up the ridge.", "r²SCAN+rVV10": -0.545, "r²SCAN": -0.507, "PBEsol": -0.49, "LDA": -0.524, "one-shot HSE06": -0.474}], "agreement": {"margin": 0.03, "all methods": {"on_each_member's_sign": {"agree": 7, "disagree": 1}, "on_each_pair's_order": {"agree": 23, "disagree": 4, "too_close_to_tell": 1}}, "r²SCAN against r²SCAN+rVV10": {"on_each_member's_sign": {"agree": 7, "disagree": 0, "too_close_to_tell": 1}, "on_each_pair's_order": {"agree": 25, "disagree": 2, "too_close_to_tell": 1}, "mean_difference": 0.0619, "mean_absolute_difference_as_percent_of_the_mean_size": 13.4, "mean_absolute_difference_in_changes_between_members_as_percent_of_their_mean_size": 11.6}, "PBEsol against r²SCAN+rVV10": {"on_each_member's_sign": {"agree": 8, "disagree": 0}, "on_each_pair's_order": {"agree": 24, "disagree": 1, "too_close_to_tell": 3}, "mean_difference": 0.0526, "mean_absolute_difference_as_percent_of_the_mean_size": 11.4, "mean_absolute_difference_in_changes_between_members_as_percent_of_their_mean_size": 10.6}, "LDA against r²SCAN+rVV10": {"on_each_member's_sign": {"agree": 8, "disagree": 0}, "on_each_pair's_order": {"agree": 25, "disagree": 2, "too_close_to_tell": 1}, "mean_difference": -0.05, "mean_absolute_difference_as_percent_of_the_mean_size": 18.6, "mean_absolute_difference_in_changes_between_members_as_percent_of_their_mean_size": 22.7}, "one-shot HSE06 against r²SCAN+rVV10": {"on_each_member's_sign": {"agree": 7, "disagree": 1}, "on_each_pair's_order": {"agree": 24, "disagree": 2, "too_close_to_tell": 2}, "mean_difference": 0.0731, "mean_absolute_difference_as_percent_of_the_mean_size": 18.9, "mean_absolute_difference_in_changes_between_members_as_percent_of_their_mean_size": 28.5}}}, {"quantity": "the solution energy in the middle, against the dopants' and the host's own compounds and free H2O at 0 K, in eV for each atom of the first-named dopant", "methods_and_checks": ["Single points, in VASP unless another code is named, on r²SCAN+rVV10 structures that the learned potential PET-MAD searched, at 0 K with static nuclei. One-shot HSE06 is HSE06's energy and levels on r²SCAN+rVV10's orbitals, without self-consistency. Each member is in the lowest form that was found to keep its phase and its dopants' depth, and their sites in those needn't be alike. r²SCAN+rVV10's segregation energies, against 4 estimated from annealed surfaces (Y in ZrO2 and Al2O3, Ca in MgO and Mg in Al2O3): 143% off on average (our mark is 50%), and 3 are too large in size; 4 of 4 have the right sign. This missed our marks. Their trends across dopants, and the solution energies, are unchecked. A search with twice the effort, from another seed, found a lower form, by over 0.05 eV a cell, in 3 of 35 of the dopants' depths that keep their phase. The largest gain was 1.05 eV a cell, or 70% of their mean solution energy."], "members": [{"member": "1 Al for Zr and 1 interstitial H", "note": "Its record lists doubts. With the dopants in the second layer, the H has ended at the top face, so the values there include its own segregation. Both faces are grooved, as each outer plane has only half of its cations, in ridges. The layers here are equal groups of cations in order of height, so the top one is the ridge and half of the plane under it, and the second has the rest of that plane and half of the next. The middle has that one's other half, so a dopant there can lie as near a face as one in the second layer. Depths count from halfway up the ridge.", "r²SCAN+rVV10": 1.026, "r²SCAN": 1.017, "PBEsol": 0.934, "LDA": 0.917, "one-shot HSE06": 1.108}, {"member": "1 La for Zr and 1 interstitial H", "note": "Its record lists doubts. With the dopants in the second layer, the H has ended at the top face, so the values there include its own segregation. Both faces are grooved, as each outer plane has only half of its cations, in ridges. The layers here are equal groups of cations in order of height, so the top one is the ridge and half of the plane under it, and the second has the rest of that plane and half of the next. The middle has that one's other half, so a dopant there can lie as near a face as one in the second layer. Depths count from halfway up the ridge.", "r²SCAN+rVV10": 0.201, "r²SCAN": 0.292, "PBEsol": 0.09, "LDA": -0.259, "one-shot HSE06": 0.283}], "agreement": {"margin": 0.03, "all methods": {"on_each_member's_sign": {"agree": 1, "disagree": 1}, "on_each_pair's_order": {"agree": 1, "disagree": 0}}, "r²SCAN against r²SCAN+rVV10": {"on_each_member's_sign": {"agree": 2, "disagree": 0}, "on_each_pair's_order": {"agree": 1, "disagree": 0}, "mean_difference": 0.041, "mean_absolute_difference_as_percent_of_the_mean_size": 8.1, "mean_absolute_difference_in_changes_between_members_as_percent_of_their_mean_size": 12.1}, "PBEsol against r²SCAN+rVV10": {"on_each_member's_sign": {"agree": 2, "disagree": 0}, "on_each_pair's_order": {"agree": 1, "disagree": 0}, "mean_difference": -0.101, "mean_absolute_difference_as_percent_of_the_mean_size": 16.5, "mean_absolute_difference_in_changes_between_members_as_percent_of_their_mean_size": 2.3}, "LDA against r²SCAN+rVV10": {"on_each_member's_sign": {"agree": 1, "disagree": 1}, "on_each_pair's_order": {"agree": 1, "disagree": 0}, "mean_difference": -0.284, "mean_absolute_difference_as_percent_of_the_mean_size": 46.4, "mean_absolute_difference_in_changes_between_members_as_percent_of_their_mean_size": 42.5}, "one-shot HSE06 against r²SCAN+rVV10": {"on_each_member's_sign": {"agree": 2, "disagree": 0}, "on_each_pair's_order": {"agree": 1, "disagree": 0}, "mean_difference": 0.082, "mean_absolute_difference_as_percent_of_the_mean_size": 13.4, "mean_absolute_difference_in_changes_between_members_as_percent_of_their_mean_size": 0.0}}}, {"quantity": "the solution energy in the top layer, against the dopants' and the host's own compounds and free H2O at 0 K, in eV for each atom of the first-named dopant", "methods_and_checks": ["Single points, in VASP unless another code is named, on r²SCAN+rVV10 structures that the learned potential PET-MAD searched, at 0 K with static nuclei. One-shot HSE06 is HSE06's energy and levels on r²SCAN+rVV10's orbitals, without self-consistency. Each member is in the lowest form that was found to keep its phase and its dopants' depth, and their sites in those needn't be alike. r²SCAN+rVV10's segregation energies, against 4 estimated from annealed surfaces (Y in ZrO2 and Al2O3, Ca in MgO and Mg in Al2O3): 143% off on average (our mark is 50%), and 3 are too large in size; 4 of 4 have the right sign. This missed our marks. Their trends across dopants, and the solution energies, are unchecked. A search with twice the effort, from another seed, found a lower form, by over 0.05 eV a cell, in 3 of 35 of the dopants' depths that keep their phase. The largest gain was 1.05 eV a cell, or 70% of their mean solution energy."], "members": [{"member": "1 Al for Zr and 1 interstitial H", "note": "Its record lists doubts. With the dopants in the second layer, the H has ended at the top face, so the values there include its own segregation. Both faces are grooved, as each outer plane has only half of its cations, in ridges. The layers here are equal groups of cations in order of height, so the top one is the ridge and half of the plane under it, and the second has the rest of that plane and half of the next. The middle has that one's other half, so a dopant there can lie as near a face as one in the second layer. Depths count from halfway up the ridge.", "r²SCAN+rVV10": -0.915, "r²SCAN": -0.814, "PBEsol": -0.691, "LDA": -0.887, "one-shot HSE06": -0.685}, {"member": "1 La for Zr and 1 interstitial H", "note": "Its record lists doubts. With the dopants in the second layer, the H has ended at the top face, so the values there include its own segregation. Both faces are grooved, as each outer plane has only half of its cations, in ridges. The layers here are equal groups of cations in order of height, so the top one is the ridge and half of the plane under it, and the second has the rest of that plane and half of the next. The middle has that one's other half, so a dopant there can lie as near a face as one in the second layer. Depths count from halfway up the ridge.", "r²SCAN+rVV10": -2.077, "r²SCAN": -1.992, "PBEsol": -1.837, "LDA": -2.093, "one-shot HSE06": -1.917}], "agreement": {"margin": 0.03, "all methods": {"on_each_member's_sign": {"agree": 2, "disagree": 0}, "on_each_pair's_order": {"agree": 1, "disagree": 0}}, "r²SCAN against r²SCAN+rVV10": {"on_each_member's_sign": {"agree": 2, "disagree": 0}, "on_each_pair's_order": {"agree": 1, "disagree": 0}, "mean_difference": 0.093, "mean_absolute_difference_as_percent_of_the_mean_size": 6.2, "mean_absolute_difference_in_changes_between_members_as_percent_of_their_mean_size": 1.4}, "PBEsol against r²SCAN+rVV10": {"on_each_member's_sign": {"agree": 2, "disagree": 0}, "on_each_pair's_order": {"agree": 1, "disagree": 0}, "mean_difference": 0.232, "mean_absolute_difference_as_percent_of_the_mean_size": 15.5, "mean_absolute_difference_in_changes_between_members_as_percent_of_their_mean_size": 1.4}, "LDA against r²SCAN+rVV10": {"on_each_member's_sign": {"agree": 2, "disagree": 0}, "on_each_pair's_order": {"agree": 1, "disagree": 0}, "mean_difference": 0.006, "mean_absolute_difference_as_percent_of_the_mean_size": 1.5, "mean_absolute_difference_in_changes_between_members_as_percent_of_their_mean_size": 3.8}, "one-shot HSE06 against r²SCAN+rVV10": {"on_each_member's_sign": {"agree": 2, "disagree": 0}, "on_each_pair's_order": {"agree": 1, "disagree": 0}, "mean_difference": 0.195, "mean_absolute_difference_as_percent_of_the_mean_size": 13.0, "mean_absolute_difference_in_changes_between_members_as_percent_of_their_mean_size": 6.0}}}]}